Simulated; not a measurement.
{"formula": "AgGa2", "space_group": "P4/mmm", "property": "plasma frequency and Fermi velocity", "method": {"name": "r²SCAN", "program": "The DFT code and BoltzTraP2 26.3.1", "known_error": "In our tests on 28 metals, its plasma frequencies missed the measured ones by 13% in the median and were mostly too high, most of all in the magnets Fe and FeSn, at 1.7 and 2.6 times the measured."}, "notes": ["BoltzTraP2 interpolated the bands from 354 irreducible k-points. The sums over the Fermi surface are at 300 K, without spin–orbit coupling. The plasma frequency is Drude's, unscreened. All electrons are taken to have one mean free path λ, which isn't calculated. Correlations that make electrons heavier are left out."], "caution": "The crystal's structure or ground state is in some doubt; see the notes after the results.", "structure": {"cell": {"a": 2.955, "c": 6.16}, "sites": [["Ag", "1a", 0, 0, 0], ["Ga", "2h", 0.5, 0.5, 0.2983]], "relaxed_in": "r²SCAN", "starting_structure": "a calculated one, made by putting other elements into a structure from the Materials Project or the Crystallography Open Database and relaxing it with the learned potential PET-OMat"}, "values": {"plasma_frequency_eV": 7.69, "rms_fermi_velocity_1e5_m_per_s": 11.7, "resistivity_times_mean_free_path_1e-16_ohm_m2": 10.2, "lowest_plasma_frequency_eV": 7.06, "highest_plasma_frequency_eV": 7.98, "resistivity_times_mean_free_path_along_best_axis_1e-16_ohm_m2": 9.88, "resistivity_times_mean_free_path_along_worst_axis_1e-16_ohm_m2": 10.8}, "ground_state": {"method": "r²SCAN", "program": "dft", "energy_above_hull_meV_per_atom": 54, "magnetic_order": "none"}, "notes_on_the_results": {"notes": ["The plasma frequency is 7.98 eV in the ab plane and 7.06 along c, with a root mean square of 7.69. On their own k-mesh, these sums have 0.29 states per eV and atom at the Fermi level.", "The resistivity times λ is 9.88 × 10⁻¹⁶ Ω m² in the ab plane and 10.8 along c, with a harmonic mean of 10.2.", "The remaining notes are on the crystal's structure and ground state.", "Learned potentials relaxed some other structures of this formula and put them higher, and DFT didn't calculate them, so one may still be lower."]}, "run_times": {"this_property": ["r²SCAN single point with band energies, 3 runs (3 atoms, 784 k-points): from 6 s (bands at 320 k-points) to 9 s (bands at 354 k-points) on 4 vCPUs (AMD EPYC), summing to 22 s.", "BoltzTraP2, band interpolation and Boltzmann transport, 2 runs (3 atoms, 3 bands): 6 s (354 irreducible k-points) and 7 s (135 irreducible k-points) on 4 vCPUs (AMD EPYC).", "Together these used 2.3 vCPU-minutes."]}}